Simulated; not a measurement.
{"fragment": "Ta(NH2)(HF)F2", "formula": "TaH3NF3", "face": "ε-TaN(10-11)", "about": "Part of a network of reactions for the thermal atomic layer deposition of TaN on itself. The slab was cut from the crystal at rev-vdW-DF2's lattice (a = 5.210, c = 2.913 Å), and is 9.2 Å thick, with its lowest 58% of atoms held and N outermost. In rev-vdW-DF2 it had the lowest surface energy of 12 endings with the film's own formula, of 4 low-index faces that aren't polar, each in its smallest cell. In rev-vdW-DF2's tests of this slab with Cl, CO and an adatom, a finer k-mesh than the energies' moved an energy of adsorption by up to 0.02 eV (0.7%), a wider cell (where the site was the same) by 0.006 eV (0.3%), and more held layers by 0.03 eV (1.1%), where the percentages are of those energies' mean size. Vibrations are taken on a rigid slab, so by the reduced mass the stretch of a bond to one of its N, other than H's, can be a quarter or more too low. The film is taken to be this form of the crystal, though it may grow in another, or be amorphous.", "method": "Plane-wave PAW DFT. rev-vdW-DF2 made the structures and vibrations, from starts that learned potentials proposed, and r²SCAN+rVV10, optB88-vdW and RPBE are single points on those structures. optB88-vdW is close kin to rev-vdW-DF2, so their agreement shows little, and RPBE has no dispersion, so it binds large fragments too weakly. A star marks what is adsorbed. Each fragment is alone in its cell on a clean face, where a film that grows is crowded and rough. Energies are electronic, with no zero-point energy unless they say so. The slab is Ta48N48, with its lowest 56 atoms held, in a cell of 1.12 nm² by 25 Å, with a dipole correction. Its k-mesh is 2×2 shifted for structures and 3×3 shifted for energies, which are extrapolated from a Gaussian smearing of 0.2 eV. Each energy had a search for lower electronic states. rev-vdW-DF2's also tested for a magnet, and the other methods have spin only where it found one. Free molecules and solids were relaxed in rev-vdW-DF2 too, in cells and meshes of their own, and each method has one cutoff for them and the slab. Atoms count as bonded within 1.22 times the sum of their covalent radii plus 0.1 Å, and hollows of different stacking aren't told apart. Wavenumbers are with the slab held still, so by the reduced mass the stretch of a bond to one of its atoms is too low, by up to about half where that atom is much the lighter.", "search": "The learned potential PET-MAD relaxed 112 starts, which were made by docking it at random sites. It then tried 96 changes to the lowest. Another learned potential relaxed 144 more starts. DFT relaxed 5 of the proposed structures.", "known_errors": ["Against 9 binding energies of H, O and small molecules on Ru, Rh and Ir, derived from measurements, the mean absolute error was 0.33 eV (29% of the mean size) in rev-vdW-DF2, 0.49 (43%) in r²SCAN+rVV10, 0.33 (29%) in optB88-vdW and 0.29 (25%) in RPBE. In rev-vdW-DF2, all of them were too strong. RPBE's error is mostly that of NH₃ and two alkanes, which it binds too weakly or not at all. In rev-vdW-DF2, 7 differences between them of over 0.2 eV (0.61 on average) were 25% off, and 100% had the right sign. So rev-vdW-DF2 missed our pass mark (0.2 eV and 25%, with differences under 50% off and 85% right in sign). Trends between faces are barely tested. No measured case had a halogen, a precursor or a large ligand, or was on Mo or a compound.", "In all 26 whole reactions that were checked against tabulated enthalpies (of metal halides, carbonyls and RuO₄), all four methods put the way from the gaseous precursor to the film too far uphill, by a mean 1.6 to 1.9 eV a molecule (47% to 57% of the mean size). Their spread doesn't show this error, and how it's shared among the steps is unknown.", "A random 75 early fragments were searched again, about three times as hard and from another seed. In rev-vdW-DF2 that found a state over 0.1 eV lower (3% of a mean formation energy) in 6 of them, by at most 0.8 eV. The larger ones among them had had about 50 to 65 starts on PET-MAD, where later ones have 112."], "first_starts_that_became_something_else_on_PET-MAD": {"Ta(NH2)F3* + H*": 45, "Ta(NH3)F3*": 11, "Ta(NH2)F2* + F* + H*": 8, "TaH(NH2)F2* + F*": 5, "others": 20}, "formation_energy_eV": {"reaction": "Ta(solid) + 3 HF(g) + NH3(g) → Ta(NH2)(HF)F2* + 1.5 H2(g)", "rev-vdW-DF2": -5.43, "r²SCAN+rVV10": -5.95, "optB88-vdW": -5.68, "RPBE": -3.86, "range": "2.09 eV, 40% of their mean size (0.52 eV without RPBE)", "signs": "agree"}, "in_rev-vdW-DF2": {"bonded": "Ta to 2 N and 4 Ta; F to 1 Ta; N to 2 Ta", "bonds_to_the_slab_Å": {"Ta1–N(s)": [1.97, 2.11], "Ta1–Ta(s)": [2.87, 3.02, 3.08, 3.64], "F5–Ta(s)": [2.1], "N6–Ta(s)": [2.32, 2.33]}, "own_bonds_Å": {"Ta1–F2": 2.31, "F2–H3": 1.03, "Ta1–F4": 1.92, "Ta1–F5": 2.1, "Ta1–N6": 2.36, "N6–H7": 1.03, "N6–H8": 1.04}, "bader_charge_e": -0.02, "bader_charges_e": {"Ta1": 2.17, "F2": -0.71, "H3": 0.48, "F4": -0.67, "F5": -0.72, "N6": -1.34, "H7": 0.38, "H8": 0.39}, "work_function_eV": {"clean": 4.28, "with_it": 4.65}, "d_band_centre_of_the_bonded_atoms_when_clean_eV": 0.92, "largest_move_of_a_slab_atom_Å": 0.17, "wavenumbers_cm-1": "73 92 108 139 150 163 193 203 222 255 330 350 374 427 513 551 601 697 771 853 1443 2192 3222 3379", "poses_and_their_eV_above_it_on_the_structures_mesh": [["Ta to 2 N and 4 Ta; F to 1 Ta; N to 2 Ta", 0.0], ["Ta to 2 N and 4 Ta; F to 1 Ta; N to 2 Ta", 0.07], ["Ta to 2 N and 4 Ta; F to 1 Ta; N to 1 Ta", 0.16]], "structure_Å": "Ta1 0.00 0.00 1.11; F2 1.07 -1.76 2.16; H3 1.58 -1.86 1.27; F4 -0.48 0.27 2.94; F5 1.95 0.66 1.51; N6 -1.91 1.37 0.81; H7 -2.57 0.92 1.46; H8 -1.41 2.11 1.33; Ta(s) -1.61 0.33 -1.24; Ta(s) 0.36 3.01 -0.91; Ta(s) 0.42 -2.31 -0.88; N(s) 0.43 0.97 -0.72; Ta(s) 2.56 0.28 -0.47; N(s) -1.14 -1.31 0.17; Ta(s) -2.85 3.01 -0.54"}, "doubts": ["Some of these results are doubtful; see the notes after them."], "notes_on_the_results": {"doubts": ["In DFT 2 of its 5 starts didn't stay whole, and the lowest of those became Ta(NH2)F3* + H*, so this minimum may be a high and short-lived one, whose energy is no guide to how strongly the face binds it."]}, "run_times": ["a search for a fragment's poses with the learned potential PET-MAD (104 atoms): 948 s on 16 vCPUs (AMD EPYC).", "relaxations with a learned potential, and not DFT (104 atoms): 28 s on one shared H100.", "rev-vdW-DF2 relaxation of a slab, 6 runs (96 to 104 atoms): 72 to 1,157 s each on 16 vCPUs (AMD EPYC, Intel Xeon).", "rev-vdW-DF2 single point on a slab, with a search for lower electronic states, 3 runs (96 to 104 atoms): 51 to 1,028 s each on 16 vCPUs (AMD EPYC, Intel Xeon).", "r²SCAN+rVV10 single point on a slab, with a search for lower electronic states, 2 runs (96 to 104 atoms): 224 to 514 s each on 16 vCPUs (AMD EPYC, Intel Xeon).", "optB88-vdW single point on a slab, with a search for lower electronic states, 2 runs (96 to 104 atoms): 78 to 107 s each on 16 vCPUs (AMD EPYC).", "RPBE single point on a slab, with a search for lower electronic states, 2 runs (96 to 104 atoms): 153 to 210 s each on 16 vCPUs (Intel Xeon).", "rev-vdW-DF2 force constants of an adsorbate by finite differences in the DFT code, 2 runs (104 atoms): 538 to 1,057 s each on 16 vCPUs (AMD EPYC, Intel Xeon)."]}